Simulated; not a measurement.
{"formula": "C6H16ClN", "space_group": "P31c", "property": "relaxed structure and formation energy", "method": {"name": "r²SCAN+rVV10", "program": "dft", "known_error": "On molecular and organic crystals with hydrogen in our tests, none with a Hubbard U, it put 14 formation energies 0.1 eV per atom below their measured enthalpies, and made volumes 5% too small, on average. Its competing phases and elements may have used any of our builds. Put on one zero, their energies agreed within 0.13 meV per atom in nine of ten, but about one magnetic run in fifty ended in another state."}, "notes": ["The hull is built from a list of measured and predicted phases of these elements, in the same method. Most of those were relaxed by a learned potential and then loosely by DFT, which in a few left the potential's cell as it was.", "The formation energy leaves out zero-point energy, which matters with so much hydrogen, and in our tests those of compounds rich in N–H bonds lay 0.06 to 0.19 eV per atom below their measured enthalpies.", "The cohesive energy is relative to free atoms, and not to free molecules.", "An organic compound can lie far above the hull and still keep, since its bonds change only over high barriers.", "The groups are judged by their atoms' distances, and leave out bonds to metals.", "A label such as C1 counts that element's sites, in the structure's order.", "The formation energy is relative to graphite, H₂ molecules, N₂ molecules and Cl₂ molecules.", "Our list of phases has no other structure of this formula, so none was compared.", "In a crystal of molecules, the gap in r²SCAN+rVV10 was typically 35 to 45% narrower than by G₀W₀ in our tests."], "values": {"formation_energy_eV_per_atom": -0.262, "energy_above_hull_meV_per_atom": 76, "cohesive_energy_eV_per_atom": 4.0, "band_gap_eV": 6.18, "gap_is_direct": false, "least_direct_gap_eV": 6.39, "density_g_per_cm3": 1.15, "volume_Å3_per_atom": 8.27, "magnetic_order": "none", "covalent_groups_of_non_metals_per_formula_unit": {"C6H16N": 1}, "dimensions_of_bonding": 0, "is_polar": true, "nearest_neighbours_Å": {"H–N": 1.05, "C–H": 1.09, "H–Cl": 2.03}, "neighbours": {"C1": "3 H at 1.09 Å and 1 C at 1.51 Å", "C2": "2 H at 1.09 Å (108° apart), 1 N at 1.50 Å and 1 C at 1.51 Å (N–C–C 112°)", "H1": "1 N at 1.05 Å, facing 1 Cl at 2.03 Å (N–H···Cl 180°)", "H2, H3, H4, H5 and H6": "1 C at 1.09 Å", "N": "1 H at 1.05 Å and 3 C at 1.50 Å", "Cl": "1 H at 2.03 Å"}, "lowest_mixture_of_other_formulas": [{"formula": "CH4", "space_group": "I-43m", "share_of_atoms": 0.625, "formation_energy_eV_per_atom": -0.258, "structure_is_from": "the Materials Project"}, {"formula": "NH4Cl", "space_group": "P-43m", "share_of_atoms": 0.25, "formation_energy_eV_per_atom": -0.706, "structure_is_from": "the Materials Project"}, {"formula": "C", "share_of_atoms": 0.125}], "energy_above_that_mixture_meV_per_atom": 76}, "measured": ["Measured at 120 K: a = 8.254 Å and c = 6.996 Å (Churakov and Howard, Acta Crystallographica C, 2004; COD 2014261). The relaxed volume is 3.8% smaller. In the measured cell, the relaxed fractional coordinates put every atom but H within 0.03 Å of its measured place, and every H within 0.19 Å. A measured place of H is often rough, above all where it was found with X-rays, which hardly see H and put it too near the atom that it is bonded to.", "Measured: volume 8.60 Å³/atom (120 K, diffraction)."], "structure": {"cell": {"a": 8.152, "c": 6.898}, "sites": [["C", "6c", 0.1387, 0.3154, 0], ["C", "6c", 0.178, 0.7017, 0.1111], ["H", "2b", "1/3", "2/3", 0.8928], ["H", "6c", 0.0011, 0.3034, 0.0272], ["H", "6c", 0.0441, 0.5705, 0.0896], ["H", "6c", 0.0526, 0.8689, 0.0456], ["H", "6c", 0.1655, 0.8335, 0.8443], ["H", "6c", 0.1988, 0.7294, 0.2667], ["N", "2b", "1/3", "2/3", 0.0455], ["Cl", "2b", "1/3", "2/3", 0.5988]], "relaxed_in": "r²SCAN+rVV10", "before_relaxation": {"source": "a measured one from the Crystallography Open Database", "space_group": "P31c", "cell": {"a": 8.254, "c": 6.996}, "sites": [["C", "6c", 0.1402, 0.3187, 0], ["C", "6c", 0.1784, 0.6996, 0.106], ["H", "2b", "1/3", "2/3", 0.9153], ["H", "6c", 0.0219, 0.306, 0.0213], ["H", "6c", 0.067, 0.5917, 0.0933], ["H", "6c", 0.074, 0.8701, 0.0413], ["H", "6c", 0.154, 0.8211, 0.8613], ["H", "6c", 0.197, 0.7301, 0.2423], ["N", "2b", "1/3", "2/3", 0.0406], ["Cl", "2b", "1/3", "2/3", 0.5979]]}}, "notes_on_the_results": {"notes": ["DFT reaches this structure both by itself and after a learned potential has taken the relaxation's first steps. No distortion of lower symmetry was looked for, except any that an order of spins or orbitals brings, so the crystal may be unstable against one.", "The strongest bonds, judged by their lengths, form separate C₆H₁₆N groups and single Cl atoms, and the shortest contact between those is H–Cl at 2.03 Å. Between atoms other than H it is N–Cl at 3.08 Å.", "The relaxed crystal is itself among the listed phases, and the Materials Project or the COD lists a sample in its space group.", "No moments survive from a start with parallel spins.", "The band gap is indirect, from a point near k = (0.65, −0.3, 0.5) to Γ. The least direct gap lies at a point near k = (0.3, 0, 0). Here k is in the reciprocal axes of the conventional cell."]}, "run_times": {"relaxation_and_ground_state": ["The learned potential PET-MAD, first guess at the structure, which DFT may not use (48 atoms): 22 s on 4 vCPUs (AMD EPYC).", "r²SCAN+rVV10 single point, 2 runs (48 atoms, 36 k-points, spin-polarised): 12 to 31 s each on 16 vCPUs (AMD EPYC).", "r²SCAN+rVV10 relaxation, 4 runs (48 atoms): from 9 s (3×3×3 k-mesh, 3 steps) to 14 s (36 k-points, 9 steps) on 16 vCPUs (AMD EPYC), summing to 49 s.", "r²SCAN+rVV10 single point with band energies, 2 runs (48 atoms, 36 k-points): 10 s (bands at 45 k-points) and 11 s (bands at 38 k-points) on 16 vCPUs (AMD EPYC).", "Together these used 32 vCPU-minutes."]}}